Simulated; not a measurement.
{"formula": "Ag3CrSe4", "space_group": "P-43m", "property": "relaxed structure and formation energy", "method": {"name": "r²SCAN+rVV10", "program": "dft"}, "notes": ["A learned potential took the relaxation's first steps, and DFT finished it. No distortion of lower symmetry was looked for, except any that an order of spins or orbitals brings, so the crystal may be unstable against one.", "The hull is built from a list of measured and predicted phases of these elements, in the same method. Most of those were relaxed by a learned potential and then loosely by DFT, which in a few left the potential's cell as it was.", "In our tests the cohesive energies of 22 transition metals missed by 0.4 eV per atom on average, and a compound carries its elements' errors in proportion.", "The states at the Fermi level are averaged over about 0.1 eV.", "The formation energy is relative to fcc Ag, antiferromagnetic bcc Cr and trigonal Se.", "Our list of phases has no other structure of this formula, so none was compared.", "Without a U, r²SCAN+rVV10 can turn an insulating sulfide or selenide with moments into a metal, as r²SCAN did GaV₄S₈ in our tests, though most such metals had no gap in HSE06 either.", "r²SCAN+rVV10 can give a metal moments that are too large, or that the real one lacks, and can choose the wrong order."], "caution": "Some of these results are doubtful; see the notes after them.", "structure": {"cell": {"a": 6.131}, "sites": [["Ag", "3c", 0, 0.5, 0.5], ["Cr", "1b", 0.5, 0.5, 0.5], ["Se", "4e", 0.2761, 0.2761, 0.2761]], "relaxed_in": "r²SCAN+rVV10", "before_relaxation": {"source": "a calculated one, made by putting other elements into a structure from the Materials Project or the Crystallography Open Database and relaxing it with the learned potential PET-OMat", "space_group": "P-43m", "cell": {"a": 6.251}, "sites": [["Ag", "3c", 0, 0.5, 0.5], ["Cr", "1b", 0.5, 0.5, 0.5], ["Se", "4e", 0.2804, 0.2804, 0.2804]]}}, "values": {"formation_energy_eV_per_atom": -0.141, "energy_above_hull_meV_per_atom": 203, "cohesive_energy_eV_per_atom": 3.15, "band_gap_eV": 0.0, "states_at_fermi_level_per_eV_per_atom": 0.52, "unenhanced_sommerfeld_coefficient_mJ_per_K2_per_mol_of_atoms": 1.23, "density_g_per_cm3": 4.98, "volume_Å3_per_atom": 28.8, "magnetic_order": "ferromagnetic", "kind_of_order_is_decided_in_this_method": false, "net_moment_μB_per_formula_unit": 1.22, "dimensions_of_bonding": 3, "is_polar": false, "nearest_neighbours_Å": {"Cr–Se": 2.38, "Ag–Se": 2.58}, "neighbours": {"Ag": "4 Se at 2.58 Å and 2 Cr at 3.07 Å [AgSe₄ tetrahedron, angles 98 to 116°]", "Cr": "4 Se at 2.38 Å and 6 Ag at 3.07 Å [CrSe₄ tetrahedron]", "Se": "1 Cr at 2.38 Å and 3 Ag at 2.58 Å"}, "lowest_mixture_of_other_formulas": [{"formula": "AgCr2Se4", "space_group": "Fd-3m", "share_of_atoms": 0.438, "formation_energy_eV_per_atom": -0.642, "structure_is_by_analogy": true}, {"formula": "Ag2Se", "space_group": "P2_12_12_1", "share_of_atoms": 0.375, "formation_energy_eV_per_atom": -0.125, "structure_is_from": "the Materials Project"}, {"formula": "AgSe2", "space_group": "Pa-3", "share_of_atoms": 0.188, "formation_energy_eV_per_atom": -0.088, "structure_is_by_analogy": true}], "energy_above_that_mixture_meV_per_atom": 203}, "notes_on_the_results": {"notes": ["Through its 4 Se, Ag shares edges with 2 Cr, and corners with 8 Ag (Ag–Se–Ag 115°). Through its 4 Se, Cr shares edges with 6 Ag.", "The magnetic order is undecided, since the orders that were compared may have ended in different structures or states."], "on_the_method": {"known_error": "On compounds with a large volume per atom in our tests, it missed measured formation enthalpies by 0.06 eV per atom and volumes by 1.7% on average. Its competing phases and elements may have used any of our builds. Put on one zero, their energies agreed within 0.13 meV per atom in nine of ten, but about one magnetic run in fifty ended in another state."}}, "run_times": {"relaxation_and_ground_state": ["r²SCAN+rVV10 single point, 13 runs: from 9 s (8 atoms, 128 k-points, light settings) to 37 s (8 atoms, 8×8×8 k-mesh, spin-polarised) on 4 vCPUs (AMD EPYC), summing to 4.1 min.", "r²SCAN+rVV10 single point, 6 runs (spin-polarised): from 13 s (16 atoms, 64 k-points, light settings) to 1.7 min (32 atoms, 128 k-points) on 16 vCPUs (AMD EPYC), summing to 3.4 min.", "r²SCAN+rVV10 relaxation, 5 runs (spin-polarised): from 16 s (8 atoms, 256 k-points, 5 steps) to 76 s (32 atoms, 50 k-points, 4 steps) on 16 vCPUs (AMD EPYC), summing to 3.2 min.", "r²SCAN+rVV10 single point with band energies, 2 runs (8 atoms, 500 k-points, spin-polarised): 21 s (bands at 26 k-points) and 34 s (bands at 125 k-points) on 16 vCPUs (AMD EPYC).", "Together these used 2.3 vCPU-hours."]}}